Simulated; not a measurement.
{"formula": "CeGdSe4S2", "space_group": "Amm2", "property": "Bader charges", "method": {"name": "r²SCAN+rVV10, with Bader's analysis of the density", "program": "our DFT code", "known_error": "In our tests on over 100 crystals, our DFT code's and VASP's mean charges of an element differed by 0.01 e in the median, and by about 0.3 e at most, in perchlorates, where our DFT code's match a calculation with all the electrons."}, "notes": ["Sites are numbered by element in the order of the structure's list, and are given only where an element's atoms differ by 0.05 e or more.", "A Bader charge is not an oxidation state: in a salt it's usually smaller, and in an alloy it also counts how the atoms share the space.", "Our own script averages the atoms' charges, and gives any maximum of the density on a bond between two like atoms of a non-metal or metalloid to those atoms.", "Electrons between the atoms, as in an electride, count as an atom's unless the density has a maximum there.", "The remaining notes are on the crystal's structure and ground state.", "r²SCAN leaves the 4f electron of trivalent Ce at the Fermi level, which can make an insulator a metal. A partly filled 4f shell has several states in r²SCAN, and a calculation can end in one that is up to 0.1 eV per atom above the lowest.", "r²SCAN+rVV10 can give a metal moments that are too large, or that the real one lacks, and can choose the wrong order."], "caution": "The crystal's structure or ground state is in some doubt; see the notes after the results.", "values": {"mean_charges_e": {"Ce": 1.82, "Gd": 1.86, "Se": -0.3, "S": -1.24}, "charges_of_unlike_sites_e": {"S1": -1.28, "S2": -1.21}, "mean_basin_volumes_Å3": {"Ce": 18.2, "Gd": 16.1, "Se": 24.4, "S": 24.6}}, "structure": {"cell": {"a": 3.902, "b": 3.911, "c": 23.746}, "sites": [["Ce", "2a", 0, 0, 0], ["Gd", "2b", 0.5, 0, 0.3481], ["Se", "2a", 0, 0, 0.248], ["Se", "2a", 0, 0, 0.6004], ["Se", "2b", 0.5, 0, 0.1005], ["Se", "2b", 0.5, 0, 0.7482], ["S", "2a", 0, 0, 0.8786], ["S", "2b", 0.5, 0, 0.4693]], "relaxed_in": "r²SCAN+rVV10", "starting_structure": "a calculated one from the Open Quantum Materials Database"}, "ground_state": {"method": "r²SCAN+rVV10", "program": "our DFT code", "energy_above_hull_meV_per_atom": 1, "magnetic_order": "ferromagnetic", "kind_of_order_is_decided_in_this_method": false}, "notes_on_the_results": {"notes": ["The remaining notes are on the crystal's structure and ground state.", "The magnetic order is undecided, since the lowest states are too close to rank with confidence."]}, "run_times": {"this_property": ["Our DFT code, r²SCAN+rVV10 single point with Bader charges (8 atoms, 640 k-points, spin-polarised): 2.4 min on 16 vCPUs (Intel Xeon)."]}}